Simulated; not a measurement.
{"formula": "LiZnF4", "space_group": "P2_1/c", "property": "band gap", "method": {"name": "HSE06, without phonons or spin–orbit coupling", "program": "dft", "known_error": "We have no test on such magnets, and in our tests on 44 magnetic insulators of 3d metals HSE06 missed the measured gap by 0.7 eV on average."}, "notes": ["The least direct gap is taken within one spin.", "HSE06's band edges were sought on its k-mesh, at points where the ground state's bands lie at or near their edges, and where its own levels pointed to a narrower gap. So a place that symmetry doesn't fix is usually taken from those bands, and is only rough.", "Coordinates of k are in the reciprocal axes of the conventional cell.", "The remaining notes are on the crystal's structure and ground state.", "r²SCAN can choose the wrong magnetic order, or give one to a crystal that really has none."], "structure": {"cell": {"a": 5.377, "b": 4.589, "c": 5.633, "beta": 113.21}, "sites": [["Li", "2a", 0, 0, 0], ["Zn", "2d", 0.5, 0, 0.5], ["F", "4e", 0.1654, 0.1806, 0.3528], ["F", "4e", 0.3528, 0.7136, 0.6448]], "relaxed_in": "r²SCAN", "starting_structure": "a calculated one from the Alexandria database"}, "values": {"band_gap_eV": 1.64, "gap_type": "indirect", "valence_top_at": "Γ", "conduction_bottom_at": "zone-boundary point k = (0.5, 0, 0)", "least_direct_gap_eV": 1.82, "least_direct_gap_at": "near k = (0.57, 0, −0.3)", "sizes_of_the_largest_moments_within_atomic_spheres_μB": {"Zn": 0.31, "F": 0.21}}, "ground_state": {"method": "r²SCAN", "program": "dft", "energy_above_hull_meV_per_atom": 24, "band_gap_eV": 0.48, "magnetic_order": "ferromagnetic"}, "notes_on_the_results": {"notes": ["Both edges belong to the minority spin."]}, "run_times": {"this_property": ["HSE06 single point with band energies (12 atoms, 64 k-points, bands at 4 k-points, spin-polarised): 82 s on 16 vCPUs (Intel Xeon)."]}}